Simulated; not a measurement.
{"formula": "TlBiTe2", "space_group": "R-3m", "property": "relaxed structure and ground state", "method": {"name": "BLYP", "program": "dft", "in_general": "The crystal is relaxed with density functional theory in a plane-wave PAW code, using BLYP, a GGA functional, with spin. DFT starts from a learned potential's guess (PET-MAD or PET-OMat) where that lies near the starting structure, and from the starting structure too where the guess goes far. A few collinear magnetic orders are tried wherever a moment survives, and the relaxation keeps the starting symmetry unless such an order lowers it. All this is at 0 K, for perfectly ordered crystals, without zero-point energy, spin–orbit coupling, a Hubbard U or long-range dispersion forces.", "caveats": ["Spin–orbit coupling, which is left out, may narrow or close this gap. In our tests on 266 insulators with bismuth, pooled over methods from PBE and r²SCAN to hybrids and G₀W₀, it took 0.45 eV off the gap in the median, and up to 1.7."]}, "structure": {"cell": {"a": 4.714, "c": 24.772}, "sites": [["Tl", "3a", 0, 0, 0], ["Bi", "3b", 0, 0, 0.5], ["Te", "6c", 0, 0, 0.2388]], "relaxed_in": "BLYP", "starting_structure": "a calculated one from the Materials Project", "before_relaxation": {"space_group": "R-3m", "cell": {"a": 4.553, "c": 23.891}, "sites": [["Tl", "3a", 0, 0, 0], ["Bi", "3b", 0, 0, 0.5], ["Te", "6c", 0, 0, 0.2407]]}}, "values": {"volume_Å3_per_atom": 39.72, "density_g_per_cm3": 6.99, "formation_energy_eV_per_atom": -0.33, "band_gap_eV": 0.57, "least_direct_gap_eV": 0.64, "magnetic_order": "none"}, "measured": ["Measured at an unlisted temperature: a = 4.527 Å and c = 23.118 Å (Hockings and White, Acta Crystallographica 14, 328, 1961; COD 2310403). The relaxed volume is 16.2% larger. Only the cell is compared, since that entry's coordinates are uncertain."], "notes_on_the_results": {"notes": ["Relaxed TlBiTe₂: space group R-3m, 4 atoms in the primitive cell, 39.72 Å³ per atom, 6.99 g/cm³", "Neighbours: Tl has 6 Te at 3.59 Å [TlTe₆ octahedron, angles 82 to 98°]. Bi has 6 Te at 3.26 Å [BiTe₆ octahedron]. Te has 3 Bi at 3.26 Å and 3 Tl at 3.59 Å.", "Formation energy: −0.330 eV per atom, from hcp Tl (space group P6_3/mmc), rhombohedral Bi (space group R-3m) and trigonal Te (space group P3_121).", "Magnetism: no moments survive from a start with parallel spins.", "Band gap (BLYP): 0.57 eV, indirect, from a point near k = (0.13, 0, 1.14) to Γ. The least direct gap is 0.64 eV, at Γ. Spin–orbit coupling, which is left out, may narrow or close this gap. In our tests on 266 insulators with bismuth, pooled over methods from PBE and r²SCAN to hybrids and G₀W₀, it took 0.45 eV off the gap in the median, and up to 1.7. Here k is in the reciprocal axes of the conventional cell."]}, "run_times": {"this_calculation": ["BLYP single point (4 atoms, 64 k-points, spin-polarised): 7 s on 4 vCPUs (AMD EPYC).", "BLYP relaxation, 2 runs (4 atoms): 12 s (256 k-points, 3 steps) and 19 s (196 k-points, 6 steps) on 4 vCPUs (AMD EPYC).", "BLYP single point with band energies, 3 runs (4 atoms, 196 k-points): from 7 s (bands at 11 k-points) to 16 s (bands at 99 k-points) on 4 vCPUs (AMD EPYC), summing to 32 s.", "Together these used 4.7 vCPU-minutes."]}}